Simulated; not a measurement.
{"formula": "MgP2O6", "space_group": "C2/c", "property": "point defect", "of": {"defect": "Cl on O's site", "site": ["O", "8f", 0.0289, 0.3809, 0.4033]}, "method": {"name": "r²SCAN supercell at one k-point, searched from several starting structures in PBEsol, corrected for its size, and set against HSE06's band edges", "program": "VASP 6.6.1, with our DFT code for the band edges and the permittivity, and pydefect 0.10.1 for the correction", "known_error": "Twenty donors' levels were 0.15 eV from measured ones on average, but the seven deeper than 0.1 eV were 0.4 off and the worst 1.4; formation energies were 0.5 eV off for Schottky and Frenkel pairs, nearly all in halides, and a like calculation of neutral oxygen vacancies was 0.8 eV off."}, "notes": ["The remaining notes are on the crystal's structure and ground state.", "The gap in r²SCAN is typically 20 to 30% too narrow, by our tests."], "caution": "Some of these results are doubtful; see the notes after them.", "structure": {"cell": {"a": 11.749, "b": 8.261, "c": 9.982, "beta": 119.04}, "sites": [["Mg", "4c", 0.25, 0.25, 0], ["Mg", "4e", 0, 0.5526, 0.25], ["P", "8f", 0.0088, 0.2383, 0.4768], ["P", "8f", 0.1972, 0.0096, 0.6967], ["O", "8f", 0.0289, 0.3809, 0.4033], ["O", "8f", 0.0493, 0.2588, 0.9185], ["O", "8f", 0.0759, 0.1072, 0.1517], ["O", "8f", 0.1444, 0.146, 0.5665], ["O", "8f", 0.2016, 0.4191, 0.8246], ["O", "8f", 0.2333, 0.0795, 0.8474]], "relaxed_in": "r²SCAN", "starting_structure": "a calculated one from the Materials Project"}, "values": {"host_band_gap_eV": 7.74, "stable_charges": [1, -1], "transition_levels": [{"charges": "+1/-1", "above_valence_band_eV": 5.06, "below_conduction_band_eV": 2.68}], "formation_energy_with_fermi_level_at_valence_band_top_eV": {"+1": -1.93, "0": 3.27, "-1": 8.2}, "formation_energy_with_fermi_level_in_mid_gap_eV": 1.94, "growth_for_these_energies": {"favours_the_defect": "most", "chemical_potentials_from_elements_at_0_K_eV": {"Cl": -1.2, "O": -3.21}, "in_equilibrium_with": ["Cl₂ gas at 1000 K and 1 bar", "elemental P", "solid MgCl₂ from the Materials Project"]}, "capture_of_a_carrier": {"charge_before": -1, "captures": "hole", "zero_phonon_line_eV": 4.92, "relaxation_energy_eV": 2.05, "mean_phonon_energy_meV": 63, "huang_rhys_factor": null, "classical_barrier_to_nonradiative_capture_eV": 1.01, "emission_peak_if_radiative_eV": 2.88, "emission_width_at_300_K_eV": 0.92}}, "ground_state": {"method": "r²SCAN", "program": "our DFT code", "energy_above_hull_meV_per_atom": 0, "magnetic_order": "none"}, "notes_on_the_results": {"notes": ["Charges from +1 to −1 were calculated, in a supercell of 108 atoms whose images lie 10.0 Å apart. There, at one mean-value k-point, away from Γ, VASP relaxed 13 defect structures with PBEsol, and then, with r²SCAN, the best at each charge that the defect held. A relaxation stops, often at its first step in the second functional, once it is predicted to gain under 4 meV more in the first or 8 meV in the second, and that gain is counted. One that runs out of steps may have up to 50 meV left. The size correction (after Kumagai and Oba) uses a static permittivity of 4.6 to 6.0 by axis. Of three sites it is on the one that is lowest at a charge of +1, by 0.48 and 0.92 eV in PBEsol. Its other charges were started only there, and on another site its levels may differ. Of the six sites that O has, only three were calculated.", "Aligned by the mean electrostatic potential, HSE06's valence-band top lies 0.87 eV below r²SCAN's, and its conduction-band bottom 0.35 eV above r²SCAN's, whose gap is 6.52 eV with the supercell's settings. Unless it is said below, a deep level stays put while those edges move, so its depth changes by that edge's shift.", "The level (+1/−1) takes more than one electron at once (negative U), and there the charge 0 lies 0.14 eV higher.", "At a charge of +1, it has 1 P at 1.94 Å and 1 Mg at 2.59 Å, where O had 1 P at 1.47 Å and 1 Mg at 1.99 Å, and lies 0.7 Å off the site. At a charge of −1, it has 2 Mg at 2.42 to 2.84 Å, 1 P at 2.51 Å and 5 O at 2.65 to 2.90 Å, where O had 1 P at 1.47 Å, 1 Mg at 1.99 Å and 2 O at 2.47 to 2.98 Å, and lies 1.4 Å off the site, and one O atom has moved 0.8 Å away from the defect's site.", "At a charge of −1 the defect can capture a hole from the valence-band top, which frees 4.92 eV. The atoms then move, by 10.2 amu^½ Å in mass-weighted distance, and give 2.05 eV to phonons, so the emission peaks at 2.88 eV. Of that relaxation, 0.37 eV is the correction for the cell's size, mostly for the ions' polarisation beyond it. The motion and its forces are only those within the cell. By the forces that set off that motion, the phonons' mean energy is 63 meV, and so the Huang–Rhys factor is 33. That makes the band 0.84 eV wide at half its height in the cold, and 0.92 eV at 300 K. The two states' parabolas cross 1.0 eV up, which is the classical barrier to capture without light. Any error in HSE06's gap passes into these energies. This capture is at the level (0/−1), 4.92 eV above the valence-band top and 2.82 eV below the conduction-band bottom. That isn't among the levels above, since the state at a charge of 0 misses being stable by 0.14 eV where it comes nearest. In that state, with one unpaired electron and 90% of the atoms' spin on one P, one Cl and one O, it has 1 P at 2.23 Å, 1 Mg at 2.43 Å and 2 O at 2.61 to 2.71 Å, where O had 1 P at 1.47 Å, 1 Mg at 1.99 Å and 1 O at 2.47 Å, and lies 1.1 Å off the site. Stiff modes rule the phonons' mean energy, and far softer ones the atoms' motion, so that Huang–Rhys factor can't be trusted. The hole is taken from its band's edge, though by this method it first traps itself in this crystal, by 1.04 eV, which would lower the zero-phonon line by as much. In our tests in GaN, this method's emission peaks were 0.15 to 0.9 eV too low.", "Cl₂ and O₂ are taken as no richer than at 1000 K and 1 bar, and all else is at 0 K. With the Fermi level less than 1.93 eV above the valence-band top its energy is below zero, so it would form until it had pushed the Fermi level back. The supercell's shape and volume were held, and the strain around this Cl reaches its images, so the formation energies may be too high or too low.", "Only the nearest neighbours are listed, so longer bonds may be left out. HSE06 often makes so wide a gap too narrow, by a few tenths of an eV or, in the widest, by over 2 eV, so levels may lie further from one edge or both than is given, and one just inside the true gap may be missed. The edges' error also passes into the formation energies of charged states, and of those with a shallow or localised carrier.", "Another form of this crystal is 2 meV per atom lower, so this one may be unstable to a distortion that this supercell can't hold."]}, "run_times": {"this_property": ["Our DFT code, r²SCAN single point (36 atoms, 30 k-points): 37 s on 4 vCPUs (AMD EPYC).", "Our DFT code, HSE06 single point with band energies (36 atoms, 16 k-points, bands at 1 k-point): 1.8 min on 16 vCPUs (AMD EPYC).", "Our DFT code, r²SCAN single point with band energies (36 atoms, 48 k-points, bands at 4 k-points): 10 s on 16 vCPUs (AMD EPYC).", "Our DFT code, r²SCAN DFPT Γ-point phonons, permittivity and Born charges with their ground state (36 atoms, 30 k-points, further k-points of its own for the field's response): 94 s on 16 vCPUs (AMD EPYC).", "pydefect, finite-size charge corrections, 13 runs: 2 to 4 s each on 4 vCPUs, summing to 36 s.", "Its runs, timed or not, include those on the perfect crystal, and any on an element, but not those behind its hull of competing phases."]}}